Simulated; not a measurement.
{"formula": "ScInO3", "space_group": "R-3", "property": "point defect", "of": {"defect": "interstitial In"}, "method": {"name": "HSE06 supercell at one k-point, with the atoms held where r²SCAN left them after a search in PBEsol, and corrected for its size", "program": "VASP 6.6.1, with our DFT code for the band gap and the permittivities, and pydefect 0.10.1 for the correction", "known_error": "This sort of defect wasn't checked systematically, but donors' levels deeper than 0.1 eV were 0.3 eV from measured ones on average, and anion vacancies' 0.5 eV."}, "notes": ["Charges from +3 to +1 were calculated, in a supercell of 60 atoms whose images lie 9.6 Å apart. There, at one mean-value k-point, away from Γ, VASP relaxed eight defect structures with PBEsol, and then, with r²SCAN, the best at each charge that the defect held. A relaxation stops, often at its first step in the second functional, once it is predicted to gain under 4 meV more in the first or 8 meV in the second, and that gain is counted. One that runs out of steps may have up to 50 meV left. The size correction (after Kumagai and Oba) uses a static permittivity of 14.4 to 16.0 by axis.", "Only its likeliest places were calculated, so a lower one may have been missed. Only the nearest neighbours are listed, so longer bonds may be left out.", "The remaining notes are on the crystal's structure and ground state.", "The gap in r²SCAN is typically 20 to 30% too narrow, by our tests."], "caution": "Some of these results are doubtful; see the notes after them.", "structure": {"cell": {"a": 5.418, "c": 14.408}, "sites": [["Sc", "6c", 0, 0, 0.1455], ["In", "6c", 0, 0, 0.3579], ["O", "18f", 0.0082, 0.3029, 0.7519]], "relaxed_in": "r²SCAN", "starting_structure": "a calculated one from the Open Quantum Materials Database"}, "values": {"host_band_gap_eV": 4.88, "stable_charges": null, "transition_levels": [{"charges": "+3/+1", "above_valence_band_eV": 4.06, "below_conduction_band_eV": 0.82}, {"charges": "+1/0", "above_valence_band_eV": null, "below_conduction_band_eV": null}]}, "ground_state": {"method": "r²SCAN", "program": "our DFT code", "energy_above_hull_meV_per_atom": 37, "magnetic_order": "none"}, "notes_on_the_results": {"notes": ["VASP then ran HSE06 on four of the defect's structures and on the perfect cell, with the atoms held. Those are the states that were stable in r²SCAN or might become so, and the hybrid hasn't tested any other charge. The valence-band top is the perfect cell's highest level, moved by r²SCAN's step from its k-point to the true top, and the gap of 4.9 eV is HSE06's by our DFT code.", "The study in r²SCAN has these doubts. No charge more negative than +1 was calculated. The defect may rearrange again to take more carriers, so which of those are stable isn't known. The hybrid ran only on its structures, so a level beside a charge of 0 isn't settled here either.", "As the Fermi level rises through the gap, the defect's charge seems to go from +3 to +1, then 0. (+3/+1) lies 4.06 eV above the valence-band top and 0.82 eV below the conduction-band bottom. It takes more than one electron at once (negative U), and there the charge +2 lies 0.65 eV higher. (+1/0) isn't settled: at a charge of 0, its electron might trap itself in so polar a crystal, and no distortion that would trap it was calculated. It isn't known whether the defect can turn negative.", "Counting from the valence-band top, the study from r²SCAN's energies, in the same gap, has (+3/+1) at 4.06 eV; (+1/0) not settled. Not all of that study's levels are settled.", "At a charge of +3, it has 6 O at 2.15 Å. At a charge of +1, it has 6 O at 2.20 to 2.56 Å and 2 In at 2.41 to 2.65 Å.", "HSE06 often makes so wide a gap too narrow, by a few tenths of an eV or, in the widest, by over 2 eV, so levels may lie further from one edge or both than is given, and one just inside the true gap may be missed."]}, "run_times": {"this_property": ["Our DFT code, r²SCAN single point (10 atoms, 98 k-points): 6 s on 4 vCPUs (Intel Xeon 6975P-C).", "Our DFT code, HSE06 single point with band energies (10 atoms, 50 k-points, bands at 2 k-points): 25 s on 16 vCPUs (AMD EPYC).", "Our DFT code, r²SCAN single point with band energies (10 atoms, 196 k-points, bands at 4 k-points): 4 s on 4 vCPUs (AMD EPYC 9R45).", "Our DFT code, r²SCAN DFPT Γ-point phonons, permittivity and Born charges with their ground state (10 atoms, 98 k-points, further k-points of its own for the field's response): 34 s on 4 vCPUs (Intel Xeon Platinum 8488C).", "pydefect, finite-size charge corrections, 21 runs: 2 to 4 s each on 4 vCPUs (AMD EPYC), summing to 55 s.", "Its runs, timed or not, include those on the perfect crystal, and the semilocal search for the defect's structures."]}}